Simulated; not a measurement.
{"formula": "CsUCl5", "space_group": "C2/c", "property": "orbital make-up of the electronic states", "method": {"name": "r²SCAN+U (U = 1 eV on uranium), with Löwdin's projections of the states", "program": "dft", "known_error": "We haven't tested it with a U on an f shell, and without a U another choice of orbitals often changes a share by 10 to 60% of itself, and typically moves a centre by 0.1 eV, or by 0.3 for an early metal's d and 0.7 for a metal's p."}, "notes": ["The DFT code projects the states on free atoms' orbitals, made orthogonal by Löwdin's method, and our own script averages over energy, so counts and shares are approximate.", "A shell's centre is the mean energy of the middle 80% of its filled states, over all its element's atoms, and its marks are the means around their 10% and 90% points. Its count includes its share of the bonds, so a formally empty shell has one too.", "Energies are from the valence-band top, and states are counted down to −12 eV, or −17 for Cs 5p, U 6d and Cl 3p. A shell may have gaps between its marks, so its centre is a mean and needn't be a level. Weight in a distant band can pull a mark far out, and the centre too.", "The U lowers the filled states of the shell that it acts on and raises the empty ones, so these figures depend on its size.", "In reality the 5f states of U are much changed by spin–orbit coupling and by correlation, which are left out, so their figures are only a rough guide.", "The shares of the highest filled and the lowest empty state are means over any states that are degenerate with them. Those within 0.3 eV can differ, since a flatter band nearby can outweigh that state.", "The rest of the states lies in shells that aren't named, such as most elements' outer s, or in no orbital, as between the atoms. Most metals' empty p shells aren't projected on, so their neighbours' counts and shares take in part of that weight.", "The empty d shell of Cs isn't projected on, so the other atoms' shares take in part of that weight.", "The d shell of U is wide enough to take in part of the neighbours' states, so its weight in the filled states can be too high.", "These states are calculated without spin–orbit coupling, which would split Cs 5p.", "The remaining notes are on the crystal's structure and ground state.", "The ground state's moments on uranium are the spins alone, without the orbital moments that spin–orbit coupling brings. The real moments on uranium, and their order, may be quite different, or they may vanish.", "In our tests on UO₂, CeO₂ and CeF₃, the gap in r²SCAN+U was about 1 to 3 eV too narrow (against the measured gaps in Chen and Kaltsoyannis, J. Phys. Chem. C 126, 11426, 2022; Lukens et al., Chemical Science, 2023; and Itoh et al., Journal of Luminescence, 2009).", "With spin–orbit coupling a gap in r²SCAN+U is usually too narrow, so it needn't be nearer the real one than the gap without.", "r²SCAN+U can choose the wrong magnetic order, or give one to a crystal that really has none."], "caution": "The crystal's structure or ground state is in some doubt; see the notes after the results.", "structure": {"cell": {"a": 12.36, "b": 7.837, "c": 11.125, "beta": 114.55}, "sites": [["Cs", "4e", 0, 0.4974, 0.25], ["U", "4a", 0, 0, 0], ["Cl", "4e", 0, 0.0286, 0.25], ["Cl", "8f", 0.1256, 0.2774, 0.0487], ["Cl", "8f", 0.1851, 0.1892, 0.6069]], "relaxed_in": "r²SCAN+U (U = 1 eV on uranium)", "starting_structure": "a calculated one from the Alexandria database"}, "values": {"filled_shells": {"Cs 5p": {"electrons_per_atom": 6.0, "centre_eV": -7.01, "lower_mark_eV": -7.1, "upper_mark_eV": -7.0}, "U 6d": {"electrons_per_atom": 2.1, "centre_eV": null, "lower_mark_eV": null, "upper_mark_eV": -2.3}, "U 5f": {"electrons_per_atom": 2.8, "centre_eV": -0.67, "lower_mark_eV": -2.2, "upper_mark_eV": 0.0}, "Cl 3p": {"electrons_per_atom": 5.4, "centre_eV": -2.27, "lower_mark_eV": -3.4, "upper_mark_eV": -1.4}}, "shares_within_0.3_eV_of_the_valence_band_top_percent": {"U 5f": 86, "Cl 3p": 13, "the rest": 1}, "shares_within_0.3_eV_of_the_conduction_band_bottom_percent": {"U 5f": 91, "Cl 3p": 8, "the rest": 1}, "shares_of_the_highest_filled_state_percent": {"U 5f": 84, "Cl 3p": 15, "the rest": 1}, "shares_of_the_lowest_empty_state_percent": {"U 5f": 92, "Cl 3p": 7, "the rest": 1}}, "ground_state": {"method": "r²SCAN+U", "program": "dft", "energy_above_hull_meV_per_atom": 37, "magnetic_order": "antiferromagnetic"}, "notes_on_the_results": {"notes": ["Part of U 6d lies far down, among the s bands, which pull its lower mark down to −14.6 eV, and can pull its centre too, which comes out at −5.12 eV, so neither is given as a value.", "The highest energy at which Cs 5p holds most of the states is −6.95 eV, and the next band begins 2.50 eV above that.", "The remaining notes are on the crystal's structure and ground state.", "The crystal's relaxation moved far from the starting structure.", "The electrons with a U may settle in several states, and this is the lowest that a search found in this cell."]}, "run_times": {"this_property": ["r²SCAN+U single point with density of states (14 atoms, 4×4×4 k-mesh, 9×9×9 k-mesh for the density of states, spin-polarised): 6.1 min on 16 vCPUs (Intel Xeon)."]}}